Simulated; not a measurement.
{"material": "amorphous HfSiO₄ on monolayer WSe₂", "family": "amorphous insulators on monolayer channels", "design": {"channel": "WSe2", "host": "Hf", "guest": "Si", "share": 0.5, "nitrogen": 0}, "what": "one cell of amorphous HfSiO₄", "formula": "Hf18O72Si18", "method": "Quenched from the melt with the learned potential PET-MAD, which also gave the vibrations, and relaxed with its cell in r²SCAN (our DFT code). The gap with vibrations is from one snapshot, so its difference from the gap at rest is noisy. A gap is at Γ. It passes over one filled level for every 20 anions, and up to as many empty ones that are spread over fewer than ten atoms. The optical permittivity is from r²SCAN in VASP.", "check_against_measurements": {"summary": "This method failed its check, against 20 barriers for holes by photoemission on MoS₂ and WS₂ of one or more layers. A change of insulator was 1.31 eV off (root mean square), where 0.5 was allowed and predicting no change gives 1.28. The values were 1.0 eV off, and the worst, one each of TiO₂ and ZnO, 2.5 eV. Three changes of channel on silica were 0.95 eV off, against 0.57. Six conduction edges by internal photoemission were from 0.4 eV too low to 1.4 eV too high. These figures are from before hydrogen was tethered to the anions in the melt. The channel's gap, which the barrier for electrons subtracts, is unchecked, as are the density, the permittivity and the bonds.", "properties": {}}, "caveats": ["By our own rule, a cell is partly crystallised if its cations' strongest Bragg peak is over half a perfect crystal's. Glassy ones have 0.15 to 0.4 of it, and some lie between.", "The hybrid's gaps of these glasses can miss those of real films by about 2 eV either way. Silica's is 9.9 eV against a measured 8.9 (Afanas'ev and Stesmans, 2000)."], "quench_ps": 13.8, "partly_crystallised": false, "density_g_cm3": 5.013, "optical_permittivity_zz": 2.86, "gap_ev": {"r2scan": 5.239, "hse06": 6.382, "dielectric_dependent_pbe0": 8.149, "dielectric_dependent_pbe0_with_vibrations": 8.159}, "cations": {"Hf": {"anions_around": 5.833, "median_bond_angstrom": 2.083}, "Si": {"anions_around": 4.0, "median_bond_angstrom": 1.623}}, "largest_force_left_ev_angstrom": 0.04, "structure_from_learned_potential": {"lattice_angstrom": [[11.715, 0.0, 0.0], [0.0, 11.715, 0.0], [0.0, 0.0, 11.715]], "sites_fractional": [["Si", 0.7747, 0.3859, 0.4431], ["O", 0.7746, 0.3145, 0.5586], ["O", 0.5317, 0.5741, 0.2897], ["Si", 0.1816, 0.4853, 0.1832], ["Hf", 0.7409, 0.853, 0.5303], ["Si", 0.9222, 0.7272, 0.9353], ["O", 0.8564, 0.1499, 0.1984], ["Si", 0.2938, 0.8432, 0.2239], ["Hf", 0.4791, 0.0251, 0.2433], ["O", 0.338, 0.1109, 0.2903], ["Hf", 0.0054, 0.3975, 0.9709], ["O", 0.1216, 0.7389, 0.4556], ["O", 0.5924, 0.8442, 0.6136], ["Hf", 0.2321, 0.2365, 0.2337], ["Hf", 0.7488, 0.1708, 0.638], ["Hf", 0.6015, 0.9195, 0.7609], ["Si", 0.7388, 0.5869, 0.5707], ["O", 0.6465, 0.3878, 0.3824], ["Hf", 0.7117, 0.5058, 0.0413], ["O", 0.3359, 0.2882, 0.108], ["O", 0.8063, 0.5167, 0.4698], ["O", 0.3003, 0.537, 0.1438], ["O", 0.6848, 0.0439, 0.5183], ["Si", 0.571, 0.1146, 0.4767], ["O", 0.8383, 0.3123, 0.3472], ["O", 0.7099, 0.8802, 0.0548], ["Hf", 0.3057, 0.7189, 0.8529], ["O", 0.7917, 0.6892, 0.9684], ["O", 0.3874, 0.7386, 0.25], ["O", 0.383, 0.6517, 0.7195], ["O", 0.1804, 0.6256, 0.9123], ["O", 0.0881, 0.181, 0.1796], ["O", 0.7134, 0.3729, 0.1437], ["O", 0.3997, 0.7131, 0.9885], ["Si", 0.6674, 0.0105, 0.0397], ["O", 0.609, 0.7917, 0.8749], ["O", 0.4367, 0.4359, 0.4438], ["O", 0.1467, 0.6582, 0.703], ["O", 0.8994, 0.0669, 0.8273], ["Hf", 0.4409, 0.6218, 0.1205], ["O", 0.5715, 0.2114, 0.5783], ["O", 0.3693, 0.9326, 0.1506], ["O", 0.2667, 0.8755, 0.7986], ["O", 0.268, 0.076, 0.6451], ["Si", 0.9012, 0.9362, 0.779], ["O", 0.3298, 0.3052, 0.6093], ["O", 0.2101, 0.4037, 0.2975], ["O", 0.4966, 0.906, 0.3518], ["O", 0.0917, 0.585, 0.2089], ["Hf", 0.5954, 0.1916, 0.8886], ["O", 0.4008, 0.6876, 0.4935], ["O", 0.2171, 0.2169, 0.4198], ["Hf", 0.266, 0.0473, 0.4524], ["O", 0.7573, 0.1086, 0.9881], ["O", 0.437, 0.0762, 0.4967], ["Si", 0.6603, 0.4297, 0.7588], ["O", 0.9702, 0.0472, 0.0445], ["O", 0.0675, 0.4566, 0.8245], ["O", 0.7816, 0.9105, 0.7145], ["O", 0.5473, 0.2499, 0.0435], ["O", 0.5026, 0.4674, 0.0625], ["O", 0.0033, 0.7177, 0.044], ["Hf", 0.5197, 0.7362, 0.384], ["O", 0.8788, 0.4874, 0.0208], ["O", 0.4871, 0.3493, 0.2461], ["O", 0.6022, 0.5992, 0.5318], ["O", 0.911, 0.9114, 0.4838], ["O", 0.6971, 0.2932, 0.7735], ["Si", 0.0904, 0.5928, 0.8109], ["Si", 0.6738, 0.7619, 0.9907], ["Si", 0.9805, 0.0025, 0.5682], ["Si", 0.8951, 0.1186, 0.9546], ["O", 0.0049, 0.9327, 0.6871], ["O", 0.0115, 0.9949, 0.2649], ["Hf", 0.2758, 0.3786, 0.4723], ["Si", 0.3125, 0.9488, 0.6914], ["O", 0.9653, 0.6481, 0.8333], ["Hf", 0.7249, 0.24, 0.2437], ["O", 0.5898, 0.1525, 0.3457], ["Hf", 0.046, 0.8691, 0.3725], ["O", 0.9332, 0.2494, 0.9478], ["O", 0.1228, 0.3992, 0.0926], ["O", 0.6811, 0.7818, 0.3933], ["Hf", 0.4494, 0.5484, 0.6006], ["O", 0.7454, 0.5114, 0.6877], ["O", 0.5346, 0.4439, 0.7034], ["Hf", 0.236, 0.7049, 0.5642], ["O", 0.6527, 0.0861, 0.7566], ["O", 0.6289, 0.0598, 0.1612], ["O", 0.0974, 0.0115, 0.4933], ["O", 0.9798, 0.7657, 0.2599], ["O", 0.4426, 0.9898, 0.7247], ["O", 0.6622, 0.4678, 0.8914], ["O", 0.9181, 0.8567, 0.8892], ["Si", 0.5286, 0.4433, 0.3385], ["O", 0.4513, 0.2208, 0.8194], ["O", 0.5692, 0.0212, 0.9434], ["O", 0.2632, 0.5261, 0.5508], ["Si", 0.4643, 0.3403, 0.1065], ["Si", 0.9809, 0.0925, 0.1776], ["Hf", 0.4175, 0.1755, 0.664], ["O", 0.9043, 0.1122, 0.5948], ["O", 0.2345, 0.9085, 0.3368], ["O", 0.1842, 0.7863, 0.1592], ["O", 0.6179, 0.6649, 0.0756], ["O", 0.2899, 0.8774, 0.5744], ["O", 0.7995, 0.7064, 0.5887], ["Si", 0.064, 0.7136, 0.1669]]}, "structure_after_r2scan": {"lattice_angstrom": [[11.453, -0.034, 0.007], [-0.034, 11.771, 0.268], [0.007, 0.268, 11.971]], "sites_fractional": [["Si", 0.7845, 0.3942, 0.4454], ["O", 0.7853, 0.317, 0.5576], ["O", 0.5334, 0.5738, 0.288], ["Si", 0.1749, 0.4856, 0.1876], ["Hf", 0.7355, 0.8553, 0.5351], ["Si", 0.9264, 0.7263, 0.9352], ["O", 0.8521, 0.166, 0.196], ["Si", 0.2907, 0.8444, 0.223], ["Hf", 0.4778, 0.0234, 0.247], ["O", 0.3344, 0.1082, 0.2916], ["Hf", 0.0071, 0.3928, 0.9736], ["O", 0.1113, 0.738, 0.4643], ["O", 0.5904, 0.8457, 0.6241], ["Hf", 0.2291, 0.2383, 0.2401], ["Hf", 0.7517, 0.1733, 0.6389], ["Hf", 0.6025, 0.9224, 0.7625], ["Si", 0.7412, 0.5876, 0.5703], ["O", 0.6527, 0.391, 0.3859], ["Hf", 0.7101, 0.5104, 0.032], ["O", 0.3389, 0.2928, 0.119], ["O", 0.8126, 0.5241, 0.4717], ["O", 0.2968, 0.538, 0.1477], ["O", 0.6888, 0.046, 0.5225], ["Si", 0.5763, 0.1181, 0.4744], ["O", 0.8519, 0.3299, 0.3488], ["O", 0.7153, 0.8787, 0.0441], ["Hf", 0.3128, 0.7107, 0.8465], ["O", 0.7906, 0.6881, 0.9619], ["O", 0.3879, 0.7393, 0.2461], ["O", 0.3875, 0.6425, 0.7153], ["O", 0.1846, 0.6197, 0.9115], ["O", 0.088, 0.175, 0.1828], ["O", 0.7169, 0.3868, 0.1463], ["O", 0.3989, 0.7113, 0.9855], ["Si", 0.6629, 0.0061, 0.0366], ["O", 0.6036, 0.7921, 0.8752], ["O", 0.4331, 0.4318, 0.4363], ["O", 0.1496, 0.6527, 0.7048], ["O", 0.9066, 0.0672, 0.8324], ["Hf", 0.4388, 0.6241, 0.1209], ["O", 0.5759, 0.2152, 0.5697], ["O", 0.3673, 0.9384, 0.1527], ["O", 0.2649, 0.8648, 0.7889], ["O", 0.2666, 0.0725, 0.6371], ["Si", 0.9079, 0.9407, 0.7811], ["O", 0.333, 0.3044, 0.606], ["O", 0.2039, 0.403, 0.3011], ["O", 0.4811, 0.902, 0.3567], ["O", 0.0852, 0.5848, 0.213], ["Hf", 0.5901, 0.1915, 0.8875], ["O", 0.3988, 0.6849, 0.4912], ["O", 0.2217, 0.2151, 0.4203], ["Hf", 0.2694, 0.0405, 0.4497], ["O", 0.7538, 0.1066, 0.9847], ["O", 0.4415, 0.0761, 0.4959], ["Si", 0.6631, 0.4277, 0.7588], ["O", 0.9634, 0.046, 0.0539], ["O", 0.0683, 0.4536, 0.828], ["O", 0.7844, 0.917, 0.7198], ["O", 0.5489, 0.2559, 0.0383], ["O", 0.5041, 0.4725, 0.0638], ["O", 0.0004, 0.7157, 0.0476], ["Hf", 0.517, 0.7318, 0.3805], ["O", 0.8802, 0.4861, 0.011], ["O", 0.5039, 0.3478, 0.2445], ["O", 0.6022, 0.5957, 0.5299], ["O", 0.9086, 0.9115, 0.4923], ["O", 0.7009, 0.2923, 0.7738], ["Si", 0.0922, 0.5891, 0.8136], ["Si", 0.6736, 0.7628, 0.9874], ["Si", 0.9825, 0.0027, 0.5675], ["Si", 0.8952, 0.1163, 0.9561], ["O", 0.0116, 0.9381, 0.6885], ["O", 0.9873, 0.997, 0.2739], ["Hf", 0.2687, 0.3773, 0.4727], ["Si", 0.3105, 0.9449, 0.6849], ["O", 0.9686, 0.6493, 0.8373], ["Hf", 0.731, 0.261, 0.2541], ["O", 0.5985, 0.1516, 0.3433], ["Hf", 0.0381, 0.868, 0.3744], ["O", 0.9352, 0.2465, 0.9483], ["O", 0.118, 0.3997, 0.1008], ["O", 0.6762, 0.791, 0.4002], ["Hf", 0.4463, 0.5404, 0.5993], ["O", 0.7507, 0.5085, 0.6853], ["O", 0.535, 0.4384, 0.7026], ["Hf", 0.2338, 0.7017, 0.5641], ["O", 0.646, 0.0913, 0.7542], ["O", 0.6231, 0.0404, 0.1571], ["O", 0.0977, 0.0101, 0.4876], ["O", 0.9801, 0.7683, 0.2602], ["O", 0.4403, 0.9886, 0.7228], ["O", 0.6611, 0.4656, 0.887], ["O", 0.9273, 0.8565, 0.8885], ["Si", 0.5309, 0.4423, 0.3368], ["O", 0.4454, 0.2159, 0.8131], ["O", 0.5632, 0.0211, 0.9415], ["O", 0.2599, 0.5233, 0.5491], ["Si", 0.4708, 0.3427, 0.1083], ["Si", 0.9721, 0.0948, 0.1809], ["Hf", 0.4206, 0.1717, 0.6604], ["O", 0.9079, 0.1127, 0.5933], ["O", 0.2254, 0.9027, 0.3325], ["O", 0.1846, 0.7859, 0.1557], ["O", 0.6184, 0.6664, 0.0751], ["O", 0.2912, 0.8768, 0.5701], ["O", 0.7986, 0.708, 0.5903], ["Si", 0.0614, 0.7148, 0.1686]]}, "run_times": ["r²SCAN and HSE06 on the channel in our DFT code, 2 runs (3 to 12 atoms): 24 to 45 s each on 16 vCPUs (AMD EPYC, Intel Xeon).", "melt, quench and vibrations of the glass with PET-MAD, 6 runs (108 atoms): 848 to 2,033 s each on 4 vCPUs (AMD EPYC, Intel Xeon).", "r²SCAN relaxation of the glass in our DFT code, 6 runs (108 atoms): 125 to 521 s each on 16 vCPUs (AMD EPYC, Intel Xeon).", "levels of the glass in our DFT code, once with HSE06 and twice with dielectric-dependent PBE0, 6 runs (108 atoms): 339 to 556 s each on 16 vCPUs (AMD EPYC).", "melt and quench of the film with PET-MAD, 16 runs (138 atoms): 853 to 2,186 s each on 4 vCPUs (AMD EPYC, Intel Xeon).", "relaxation of the sheet on the film with PET-MAD and D3, 16 runs (174 atoms): 344 to 822 s each on 4 vCPUs (AMD EPYC).", "r²SCAN+rVV10 relaxation of the stack in our DFT code, 16 runs (174 atoms): 112 to 174 s each on 16 vCPUs (AMD EPYC)."]}